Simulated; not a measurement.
{"formula": "Cu8Au4In", "space_group": "Pmm2", "property": "Mössbauer parameters", "of": {"nucleus": "197Au"}, "method": {"name": "r²SCAN", "program": "dft", "known_error": "Those of linear gold(I) were 11 to 38% too small, and those of square-planar gold(III) up to 1.9 mm/s off, most of all where the measured one is near zero."}, "notes": ["Spin–orbit coupling is left out, which can move the gradients at and beside Au and In. In our tests it moved some heavy elements' by next to nothing, and Bi's in Bi₂Se₃ by over half."], "values": {"sites": {"Au1": {"isomer_shift_mm_per_s": null, "quadrupole_splitting_mm_per_s": -0.81, "Vzz_1e21_V_per_m2": -7.6, "asymmetry": 0.21, "Vzz_axis": "along a (towards a neighbouring Au)"}, "Au2": {"isomer_shift_mm_per_s": null, "quadrupole_splitting_mm_per_s": 0.71, "Vzz_1e21_V_per_m2": 6.41, "asymmetry": 0.5, "Vzz_axis": "along c"}, "Au3": {"isomer_shift_mm_per_s": null, "quadrupole_splitting_mm_per_s": -0.59, "Vzz_1e21_V_per_m2": -5.55, "asymmetry": 0.1, "Vzz_axis": "along a (towards a neighbouring Au)"}, "Au4": {"isomer_shift_mm_per_s": null, "quadrupole_splitting_mm_per_s": -2.4, "Vzz_1e21_V_per_m2": -21.5, "asymmetry": 0.58, "Vzz_axis": "along a (towards a neighbouring Au)"}}}, "structure": {"cell": {"a": 2.809, "b": 4.274, "c": 15.965}, "sites": [["Cu", "1a", 0, 0, 0], ["Cu", "1a", 0, 0, 0.2814], ["Cu", "1b", 0, 0.5, 0.0936], ["Cu", "1b", 0, 0.5, 0.6645], ["Cu", "1c", 0.5, 0, 0.4168], ["Cu", "1c", 0.5, 0, 0.6965], ["Cu", "1d", 0.5, 0.5, 0.2366], ["Cu", "1d", 0.5, 0.5, 0.5253], ["Au", "1a", 0, 0, 0.559], ["Au", "1b", 0, 0.5, 0.3796], ["Au", "1c", 0.5, 0, 0.1405], ["Au", "1d", 0.5, 0.5, 0.9428], ["In", "1a", 0, 0, 0.8346]], "relaxed_in": "r²SCAN", "starting_structure": "a calculated one from the Alexandria database"}, "ground_state": {"method": "r²SCAN", "program": "dft", "energy_above_hull_meV_per_atom": 93, "magnetic_order": "none"}, "notes_on_the_results": {"notes": ["The parameters are for atoms at rest. Velocities are for the γ ray of 77.3 keV. The splitting has the sign of eQVzz, for the ground level's tabulated quadrupole moment Q of +547 mb (Stone, IAEA, INDC(NDS)-0833, 2021). A site's number counts its element's sites in the structure's order.", "At Au1 the isomer shift comes out as +2.27 mm/s.", "At Au2 the isomer shift comes out as +2.11 mm/s.", "At Au3 the isomer shift comes out as +2.26 mm/s.", "At Au4 the isomer shift comes out as +1.58 mm/s.", "By Löwdin's projections in the DFT code, Au1's d orbitals hold 9.74 electrons, and dxy + dx²−y² − (dxz + dyz)/2 − dz² is +0.01, with z along the axis of Vzz; Au2's d orbitals hold 9.75 electrons, and dxy + dx²−y² − (dxz + dyz)/2 − dz² is −0.02, with z along the axis of Vzz; Au4's d orbitals hold 9.72 electrons, and dxy + dx²−y² − (dxz + dyz)/2 − dz² is +0.03, with z along the axis of Vzz. These counts move charge from anions to cations, so they compare only between sites with like neighbours, and to about 0.03 electron. A positive imbalance makes Vzz more positive, but uneven p orbitals, which aren't counted, often outweigh it.", "The isomer shift is against a source in Pt, from the density at the nucleus by a straight line that is fitted to the measured shifts of 12 sites. It misses those by nearly a fifth of their range, so the shift isn't given as a value."]}, "run_times": {"this_property": ["r²SCAN single point with electric field gradients (13 atoms, 960 k-points): 92 s on 4 vCPUs (Intel Xeon).", "r²SCAN single point with electric field gradients on a coarser k-mesh as a check (13 atoms, 432 k-points): 2.6 min on 4 vCPUs (Intel Xeon).", "r²SCAN single point (13 atoms, 432 k-points): 68 s on 16 vCPUs (Intel Xeon).", "Together these used 35 vCPU-minutes."]}}